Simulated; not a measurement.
{"formula": "LuN", "space_group": "Fm-3m", "property": "relaxed structure and ground state", "method": {"name": "AM05", "program": "VASP 6.6.1", "in_general": "The crystal is relaxed with density functional theory in VASP, a plane-wave PAW code, using AM05, a GGA functional, with spin. DFT starts from a learned potential's guess (PET-MAD or PET-OMat) where that lies near the starting structure, and from the starting structure too where the guess goes far. A few collinear magnetic orders are tried wherever a moment survives, and the relaxation keeps the starting symmetry unless such an order lowers it. All this is at 0 K, for perfectly ordered crystals, without zero-point energy, spin–orbit coupling, a Hubbard U or long-range dispersion forces. VASP gives the energies, forces and stresses, and our own optimiser moves the atoms and the cell, with the stress corrected for the finite cutoff.", "caveats": ["H₂ and N₂ may have been run in smaller boxes in this functional, which moves their energies by about 4 and 3 meV per atom."]}, "structure": {"cell": {"a": 4.711}, "sites": [["Lu", "4a", 0, 0, 0], ["N", "4b", 0.5, 0.5, 0.5]], "relaxed_in": "AM05", "starting_structure": "a measured one from the Crystallography Open Database", "before_relaxation": {"space_group": "Fm-3m", "cell": {"a": 4.766}, "sites": [["Lu", "4a", 0, 0, 0], ["N", "4b", 0.5, 0.5, 0.5]]}}, "values": {"volume_Å3_per_atom": 13.07, "density_g_per_cm3": 12.0, "formation_energy_eV_per_atom": -1.805, "band_gap_eV": 0.0, "magnetic_order": "none"}, "measured": ["Measured at an unlisted temperature: a = 4.766 Å (Wyckoff, Crystal Structures, volume 1, 1963; COD 9008670). The relaxed volume is 3.4% smaller."], "notes_on_the_results": {"notes": ["Relaxed LuN: space group Fm-3m, 2 atoms in the primitive cell, 13.07 Å³ per atom, 12.00 g/cm³", "Neighbours: Lu has 6 N at 2.36 Å and 12 Lu at 3.33 Å [LuN₆ octahedron]. N has 6 Lu at 2.36 Å.", "Formation energy: −1.805 eV per atom, from hcp Lu (space group P6_3/mmc) and N₂ molecules.", "Magnetism: no moments. No lower state came from starting with parallel spins.", "Band gap (AM05): none, as the valence and conduction bands overlap, by at least 0.31 eV. The density of states at the Fermi level, averaged over about 0.1 eV, is 0.04 per eV per atom."]}, "run_times": {"this_calculation": ["VASP, AM05 single point, 3 runs (2 atoms, light settings): from 7 s (12×12×12 k-mesh) to 16 s (12×12×12 k-mesh, spin-polarised) on 16 vCPUs, summing to 33 s.", "The learned potential PET-OMat, finite-difference Hessian to precondition DFT's relaxation, 2 runs (2 atoms): 8 s each on 4 vCPUs (Intel Xeon).", "VASP, AM05 relaxation, 2 runs (2 atoms, 3 steps): 28 s (12×12×12 k-mesh) and 38 s (16×16×16 k-mesh) on 16 vCPUs.", "VASP, AM05 single point with band energies (2 atoms, 12×12×12 k-mesh, bands at 619 k-points): 47 s on 16 vCPUs (AMD EPYC).", "Together these used 40 vCPU-minutes."]}}